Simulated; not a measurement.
{"formula": "Cs3RbCd2Cl8", "space_group": "P-3m1", "property": "Bader charges", "method": {"name": "r²SCAN+rVV10, with Bader's analysis of the density", "program": "our DFT code", "known_error": "In our tests on over 100 crystals, our DFT code's and VASP's mean charges of an element differed by 0.01 e in the median, and by about 0.3 e at most, in perchlorates, where our DFT code's match a calculation with all the electrons."}, "notes": ["A Bader charge is not an oxidation state: in a salt it's usually smaller, and in an alloy it also counts how the atoms share the space.", "Our own script averages the atoms' charges, and gives any maximum of the density on a bond between two like atoms of a non-metal or metalloid to those atoms.", "The remaining notes are on the crystal's structure and ground state.", "The gap of a halide in r²SCAN+rVV10 is typically 25 to 35% too narrow, by our tests."], "values": {"mean_charges_e": {"Cs": 0.89, "Rb": 0.84, "Cd": 1.16, "Cl": -0.73}, "mean_basin_volumes_Å3": {"Cs": 42.8, "Rb": 25.1, "Cd": 20.2, "Cl": 38.5}}, "structure": {"cell": {"a": 7.673, "c": 9.931}, "sites": [["Cs", "1a", 0, 0, 0], ["Cs", "2d", "1/3", "2/3", 0.3937], ["Rb", "1b", 0, 0, 0.5], ["Cd", "2d", "1/3", "2/3", 0.8242], ["Cl", "2d", "1/3", "2/3", 0.0654], ["Cl", "6i", 0.1694, 0.8306, 0.7056]], "relaxed_in": "r²SCAN+rVV10", "starting_structure": "a calculated one from the Alexandria database"}, "ground_state": {"method": "r²SCAN+rVV10", "program": "our DFT code", "energy_above_hull_meV_per_atom": 97, "magnetic_order": "none"}, "run_times": {"this_property": ["Our DFT code, r²SCAN+rVV10 single point with Bader charges (14 atoms, 100 k-points): 38 s on 4 vCPUs (Intel Xeon)."]}}